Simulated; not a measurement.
{"formula": "Mn5Al8", "space_group": "R3m", "property": "surface energy and work function", "of": {"face": "(1 1 -2 0)", "termination": "2 Al, with Mn2Al2 at 0.15 Å beneath it as cut"}, "method": {"name": "r²SCAN on a slab", "program": "dft", "known_error": "In our r²SCAN tests on four faces of Fe and Ni, work functions were 0.25 to 1.0 eV too low, and Fe's mean surface energy matched measurement; other magnets' are untested."}, "notes": ["The slab was started in the crystal's magnetic order, and no other was tried at the face.", "The surface stress is rough: in our test on one face of a metal, it went from 0.8 to 1.9 N/m with the mesh and the thickness.", "The moments are sizes, for each element's outermost atoms, however deep those lie. Each is within a sphere whose radius is about 0.4 of its atom's shortest bond, so a change in that bond at the face changes the value by that alone.", "The cut breaks 23.7 Al–Al (2.58 to 3.22 Å) and 23.7 Mn–Al (2.56 to 2.72 Å) bonds per nm², for the two new faces together.", "The slab is bare and stoichiometric. A learned potential (PET-OMat) chose its cut and starting positions, from which r²SCAN relaxed it. A reconstruction may have been missed, and no other thickness was tried.", "The remaining notes are on the crystal's structure and ground state.", "A real form can lie above another if it is made at high pressure or temperature. DFT can also misrank two forms, as r²SCAN puts rutile above anatase, and hcp Co above bcc.", "r²SCAN can give a metal moments that are too large, or that the real one lacks, and can choose the wrong order.", "r²SCAN's large moments on Mn made several metals' volumes over 5% too large in our tests."], "caution": "The crystal's structure or ground state is in some doubt; see the notes after the results.", "structure": {"cell": {"a": 12.851, "c": 7.891}, "sites": [["Mn", "3a", 0, 0, 0], ["Mn", "9b", 0.0784, 0.9216, 0.77], ["Mn", "9b", 0.1162, 0.8838, 0.1019], ["Mn", "9b", 0.2153, 0.7847, 0.6256], ["Al", "3a", 0, 0, 0.536], ["Al", "9b", 0.1175, 0.8825, 0.4488], ["Al", "9b", 0.2152, 0.7848, 0.2704], ["Al", "9b", 0.2613, 0.7387, 0.9252], ["Al", "18c", 0.0009, 0.3766, 0.5301]], "relaxed_in": "r²SCAN", "starting_structure": "a calculated one from the Materials Project", "slab": {"atoms": 52, "thickness_A": 12.8, "surface_cell": {"a": 7.89, "b": 7.93, "gamma": 70.3}}}, "values": {"surface_energy_J_per_m2": 1.37, "work_function_eV": 4.31, "tensile_surface_stress_averaged_over_directions_N_per_m": 0.8, "outer_atoms_move_out_from_slab_middle_A": {"Al": {"least": -0.12, "greatest": 0.03}}, "moment_within_spheres_of_topmost_atoms_μB": {"Mn": 3.8}, "their_moment_within_spheres_in_the_crystal_μB": {"Mn": {"least": 2.64, "greatest": 3.06}}}, "ground_state": {"method": "r²SCAN", "program": "dft", "energy_above_hull_meV_per_atom": 107, "magnetic_order": "ferrimagnetic"}, "notes_on_the_results": {"notes": ["The remaining notes are on the crystal's structure and ground state.", "Another structure of this formula, one built by analogy with a form of Fe₅Al₈, in space group I-43m, lies 95 meV per atom below the crystal.", "A non-collinear magnetic order, of which none was calculated, is likely to be lower.", "In its magnetic order, a distortion strains the crystal by up to 0.8% and shifts atoms by up to 0.05 Å, which is averaged out in the structure that is given."]}, "run_times": {"this_property": ["The learned potential PET-OMat, first guess at the structure, which DFT may not use (26 atoms): 8 s on 4 vCPUs (Intel Xeon).", "The learned potential PET-OMat, screening and relaxations of candidate slabs, 4 runs: from 49 s (at most 96 atoms, 1 face) to 3.6 min (at most 183 atoms, 6 faces) on 16 vCPUs (AMD EPYC), summing to 8.1 min.", "r²SCAN relaxation in a fixed cell, 5 runs (spin-polarised, cell with vacuum): from 21 min (52 atoms, 25 k-points, 7 steps) to 60 min (78 atoms, 16 k-points, 6 steps) on 16 vCPUs (AMD EPYC), summing to 3.1 h.", "r²SCAN single point, 6 runs (spin-polarised): from 5.8 min (26 atoms, 539 k-points) to 15 min (52 atoms, 49 k-points, cell with vacuum) on 16 vCPUs (AMD EPYC), summing to 59 min.", "r²SCAN single point, 2 runs (78 atoms, 36 k-points, spin-polarised, cell with vacuum): 17 min each on 32 vCPUs (AMD EPYC).", "Together these used 86 vCPU-hours.", "These runs were for 5 cuts of its faces together."]}}